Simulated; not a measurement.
{"material": "amorphous SiO₂/largely crystalline HfO₂ with an oxide layer of 50% Ce and 50% Ga", "family": "dipole layers between amorphous silica and largely crystalline hafnia", "design": {"dopant": "Ce", "codopant": "Ga", "share": 50}, "added_cations_1e14_per_cm2": {"Ce": 3.63, "Ga": 3.63}, "method": "Learned potentials made this structure. NEP89 quenched the two films, and PET-MAD relaxed them, and then, with every mass set to 25 u, melted the middle of the stack at 5000 K, held it at 3200 K for 4.5 ps, cooled it to 1400 K in 9 ps and then to 100 K, and relaxed it. r²SCAN at 500 eV (PAW, Γ point, dipole correction) then relaxed it for up to 12 steps, towards 0.12 eV/Å. Atoms tagged 0 stayed where the potentials put them, and those tagged 2 moved as one body. The undoped stacks' and crystalline oxides' values were calculated beforehand in the DFT code, with the same PAW files. A threshold shift is the vacuum step of a blank, which is the same stack with a layer of HfO₂, less this stack's.", "check_against_measurements": "This method missed its check: for six elements, differences between mean shifts were 0.32 V off, where 0.25 was allowed and predicting no change gives 0.44. That supports a large change's direction, and not its size. The other quantities are unchecked. No measured shift was compared for Ce. No measured shift was compared for Ga.", "limits": "There is no silicon channel, gate metal or fixed charge, and the layer was put at the interface by hand. The potentials have no explicit long-range electrostatics. PET-MAD's energies favour large dipoles more than r²SCAN's do, so it probably exaggerates differences between layers. The slab's free faces can set its gap. The melt's height is fixed by an assumed volume for each oxide, which the added thickness mostly repeats.", "note": "This is one small glass. Its step scatters from glass to glass by 0.6 to 1.2 V, depending on the layer, so only the mean of many is a prediction. A state's shares are as the DFT code divides it among the atoms, and another division would give other shares.", "zero_of_the_shifts": "The blank only adds HfO₂ to HfO₂, which should shift nothing, yet its vacuum step lies 0.26 ± 0.05 V from that of the stack with no layer, for an unknown cause. So the zero of these shifts is unsure by about that much, and those from the blank were mostly more negative than the measured ones. This layer's mean shift is negative from the blank and positive from the stack with no layer, so the calculation doesn't show which way it moves a threshold.", "threshold_shift_of_all_cells_V": {"mean": -0.253, "standard_error": 0.059, "cells": 126, "mean_from_the_stack_with_no_layer": 0.024}, "r2SCAN": {"vacuum_step_hafnia_less_silica_eV": -2.436, "slab_gap_eV": 1.223, "highest_filled_state_shares": {"Si": 0.01, "O": 0.89, "Hf": 0.01, "Ga": 0.0, "Ce": 0.08}, "lowest_empty_state_shares": {"Si": 0.0, "O": 0.03, "Hf": 0.0, "Ga": 0.0, "Ce": 0.97}, "threshold_shift_V": 0.344, "largest_force_left_eV_per_angstrom": 0.117, "dopants": {"Ce": {"effective_coordination_number": 4.74, "oxygen_bond_angstrom": 2.213, "share_of_its_oxygens_on_Si": 0.3, "share_of_its_oxygens_on_Hf": 0.7}, "Ga": {"effective_coordination_number": 3.9, "oxygen_bond_angstrom": 1.847, "share_of_its_oxygens_on_Si": 0.33, "share_of_its_oxygens_on_Hf": 0.6}}, "Si_O_Si_bridges": 41, "oxygens_on_one_Si": 14, "O_O_bonds": 0}, "structure_from_the_learned_potentials": {"cell_angstrom": [10.5, 10.5, 29.0], "elements": "Si O Si Si Si O O O O Si O O Si O O O O O Si O O Si O O Si Si O Si O Si O O O O Si O O Si O Si O O O Si Si O Si Si Si O Si O O O Si O O O O O O O O Si O O O O O Si O O O Hf Hf Hf Hf Hf Hf O Hf O Hf O O O O O Hf Hf O O O O Hf O O O Hf O O O O O Hf O O O O Hf Hf Hf Hf O O O O O O O O Hf O Hf O O O Hf O O O O Hf O O O O Hf O Hf O O Hf O O O O Ga O Ce O O O O Ce Ga O O Ce O Ga O Ce O Ga O", "tags": "1111011000111011111000110010011000100100011110010011110001100100001101111212212111112121222112222111121212112122121122111121122111221122222212221111111111111111111111", "positions_angstrom": [[9.018, 7.235, 12.069], [8.479, 8.327, 13.077], [7.052, 5.203, 13.178], [2.166, 7.075, 9.473], [8.864, 7.868, 6.35], [9.869, 10.492, 11.675], [1.282, 5.771, 9.906], [5.533, 2.681, 6.687], [7.373, 4.471, 6.047], [2.384, 2.802, 8.903], [5.605, 8.579, 12.381], [9.488, 4.338, 10.277], [5.18, 3.67, 11.077], [10.433, 10.126, 8.578], [4.791, 10.185, 10.445], [8.761, 1.324, 9.756], [8.96, 7.697, 10.501], [3.161, 1.584, 9.626], [7.795, 7.444, 9.373], [9.747, 3.645, 5.398], [7.304, 3.575, 8.491], [9.928, 2.061, 5.778], [3.669, 3.547, 11.589], [0.122, 7.031, 12.436], [4.35, 5.27, 8.807], [6.373, 3.944, 7.198], [2.153, 7.986, 10.851], [0.784, 9.171, 7.566], [3.167, 4.187, 8.688], [2.815, 0.028, 16.437], [0.859, 4.486, 12.269], [6.188, 0.344, 5.668], [8.029, 0.079, 7.514], [1.421, 7.861, 8.251], [0.588, 4.468, 10.646], [2.064, 2.247, 7.439], [4.922, 0.519, 8.021], [8.507, 0.757, 11.258], [10.311, 8.581, 6.429], [8.949, 4.845, 6.18], [3.718, 6.763, 8.887], [6.207, 0.081, 17.765], [6.17, 4.191, 12.26], [8.49, 4.585, 9.031], [4.669, 1.032, 9.581], [1.906, 10.106, 6.883], [2.13, 1.106, 6.306], [0.339, 0.189, 12.957], [5.07, 1.144, 6.521], [5.334, 5.141, 7.538], [6.007, 9.271, 10.997], [8.292, 5.776, 12.293], [5.553, 2.259, 10.277], [7.587, 5.863, 9.387], [7.746, 10.481, 5.908], [3.649, 1.097, 5.723], [9.071, 6.394, 5.675], [5.22, 4.945, 10.099], [8.172, 1.85, 12.438], [9.815, 1.931, 7.407], [0.899, 1.515, 5.308], [1.227, 9.326, 13.052], [9.45, 4.824, 7.737], [9.256, 0.728, 8.346], [8.181, 7.773, 7.835], [7.981, 8.925, 5.468], [4.107, 10.29, 15.551], [7.27, 10.256, 11.197], [8.751, 1.072, 5.191], [1.544, 7.918, 12.351], [6.455, 8.211, 9.829], [1.159, 3.141, 9.891], [1.794, 1.056, 20.201], [7.014, 9.121, 23.38], [0.69, 5.694, 14.285], [8.764, 6.537, 22.281], [5.261, 1.285, 22.278], [3.398, 4.981, 19.637], [5.262, 6.535, 22.282], [10.359, 1.637, 18.145], [6.808, 4.447, 19.786], [8.924, 3.599, 16.68], [7.895, 5.343, 16.148], [3.355, 6.041, 17.975], [1.76, 10.416, 23.749], [4.871, 3.521, 19.507], [0.017, 5.128, 21.802], [8.94, 6.547, 20.247], [0.013, 9.124, 23.381], [1.762, 6.535, 22.285], [0.009, 10.378, 21.797], [1.575, 4.047, 18.959], [4.335, 2.352, 14.054], [3.51, 10.373, 21.794], [0.013, 3.872, 23.383], [7.013, 2.398, 21.991], [1.76, 2.722, 23.806], [4.576, 7.605, 15.914], [8.576, 7.557, 18.506], [1.109, 3.876, 15.041], [5.875, 5.141, 16.515], [8.764, 7.973, 23.808], [1.824, 6.321, 20.19], [5.262, 10.414, 23.751], [7.102, 10.264, 19.552], [0.013, 7.654, 21.991], [9.434, 5.907, 14.968], [6.174, 1.981, 16.104], [8.76, 10.414, 23.755], [3.226, 10.115, 19.69], [8.764, 1.286, 22.28], [3.513, 9.121, 23.379], [0.009, 0.197, 19.592], [1.762, 7.975, 23.809], [5.182, 0.744, 20.012], [9.894, 0.598, 14.255], [7.014, 10.371, 21.795], [3.512, 7.648, 21.993], [6.805, 8.331, 19.296], [7.473, 5.59, 18.354], [1.703, 6.574, 15.872], [5.167, 1.974, 18.14], [0.012, 2.406, 21.988], [5.041, 3.679, 15.372], [5.261, 5.987, 20.045], [7.013, 7.648, 21.992], [8.759, 5.164, 23.752], [1.933, 7.606, 17.867], [8.679, 1.008, 20.202], [3.758, 8.454, 18.738], [5.262, 2.722, 23.805], [3.508, 5.121, 21.799], [0.037, 5.301, 19.704], [3.714, 4.911, 14.52], [7.01, 5.122, 21.797], [3.511, 2.399, 21.991], [5.26, 5.163, 23.755], [3.511, 3.87, 23.382], [8.764, 2.722, 23.808], [1.76, 1.287, 22.277], [3.886, 3.12, 16.973], [5.263, 7.973, 23.805], [7.012, 3.87, 23.38], [1.762, 5.165, 23.762], [7.688, 7.366, 16.72], [1.897, 1.234, 15.853], [6.524, 6.476, 14.06], [5.814, 0.09, 15.919], [7.035, 2.62, 18.722], [5.41, 7.09, 17.732], [1.366, 9.171, 19.291], [6.986, 10.011, 14.695], [2.373, 6.977, 13.376], [3.365, 0.68, 17.933], [1.483, 2.949, 16.963], [6.797, 8.353, 13.751], [1.372, 1.378, 12.7], [9.018, 3.93, 19.719], [2.552, 2.988, 13.267], [9.033, 9.493, 18.757], [8.857, 2.726, 18.313], [1.957, 9.198, 16.682], [8.165, 1.714, 14.518], [0.013, 6.719, 18.177], [3.374, 6.668, 14.96], [7.268, 4.112, 14.457]]}, "structure_after_r2SCAN": {"cell_angstrom": [10.5, 10.5, 29.0], "elements": "Si O Si Si Si O O O O Si O O Si O O O O O Si O O Si O O Si Si O Si O Si O O O O Si O O Si O Si O O O Si Si O Si Si Si O Si O O O Si O O O O O O O O Si O O O O O Si O O O Hf Hf Hf Hf Hf Hf O Hf O Hf O O O O O Hf Hf O O O O Hf O O O Hf O O O O O Hf O O O O Hf Hf Hf Hf O O O O O O O O Hf O Hf O O O Hf O O O O Hf O O O O Hf O Hf O O Hf O O O O Ga O Ce O O O O Ce Ga O O Ce O Ga O Ce O Ga O", "tags": "1111011000111011111000110010011000100100011110010011110001100100001101111212212111112121222112222111121212112122121122111121122111221122222212221111111111111111111111", "positions_angstrom": [[9.083, 7.086, 12.003], [8.546, 8.131, 13.054], [7.137, 5.004, 13.053], [2.167, 7.055, 9.442], [8.864, 7.868, 6.35], [9.826, 10.266, 11.657], [1.281, 5.747, 9.88], [5.533, 2.681, 6.687], [7.373, 4.471, 6.047], [2.384, 2.802, 8.903], [5.614, 8.469, 12.346], [9.491, 4.311, 10.248], [5.207, 3.618, 10.977], [10.433, 10.126, 8.578], [4.77, 10.156, 10.459], [8.779, 1.279, 9.781], [9.0, 7.625, 10.468], [3.149, 1.569, 9.633], [7.806, 7.425, 9.358], [9.747, 3.645, 5.398], [7.304, 3.575, 8.491], [9.928, 2.061, 5.778], [3.692, 3.543, 11.483], [0.182, 6.871, 12.366], [4.35, 5.27, 8.807], [6.373, 3.944, 7.198], [2.178, 7.952, 10.822], [0.784, 9.171, 7.566], [3.167, 4.187, 8.688], [2.902, -0.336, 16.187], [0.888, 4.358, 12.201], [6.188, 0.344, 5.668], [8.029, 0.079, 7.514], [1.421, 7.861, 8.251], [0.584, 4.436, 10.587], [2.064, 2.247, 7.439], [4.922, 0.519, 8.021], [8.535, 0.65, 11.251], [10.311, 8.581, 6.429], [8.949, 4.845, 6.18], [3.718, 6.763, 8.887], [6.307, -0.288, 17.535], [6.25, 4.026, 12.136], [8.485, 4.581, 9.017], [4.649, 0.99, 9.564], [1.906, 10.106, 6.883], [2.13, 1.106, 6.306], [0.36, -0.019, 12.883], [5.07, 1.144, 6.521], [5.334, 5.141, 7.538], [5.992, 9.236, 10.992], [8.387, 5.613, 12.218], [5.565, 2.214, 10.196], [7.573, 5.849, 9.383], [7.746, 10.481, 5.908], [3.649, 1.097, 5.723], [9.071, 6.394, 5.675], [5.239, 4.952, 10.086], [8.315, 1.76, 12.442], [9.815, 1.931, 7.407], [0.899, 1.515, 5.308], [1.237, 9.129, 13.082], [9.45, 4.824, 7.737], [9.256, 0.728, 8.346], [8.181, 7.773, 7.835], [7.981, 8.925, 5.468], [4.177, 9.963, 15.261], [7.231, 10.242, 11.248], [8.751, 1.072, 5.191], [1.593, 7.769, 12.311], [6.483, 8.219, 9.814], [1.145, 3.099, 9.87], [1.884, 0.652, 19.946], [7.101, 8.672, 23.129], [0.759, 5.422, 14.116], [8.851, 6.088, 22.03], [5.349, 0.836, 22.028], [3.491, 4.581, 19.378], [5.349, 6.086, 22.032], [10.464, 1.23, 17.885], [6.919, 4.052, 19.538], [8.919, 3.103, 16.411], [7.962, 4.981, 15.983], [3.451, 5.662, 17.744], [1.848, 9.967, 23.499], [4.971, 3.128, 19.288], [0.104, 4.68, 21.551], [9.018, 6.12, 20.003], [0.1, 8.675, 23.13], [1.849, 6.086, 22.035], [0.096, 9.929, 21.546], [1.655, 3.651, 18.704], [4.408, 2.095, 13.828], [3.598, 9.924, 21.544], [0.1, 3.423, 23.132], [7.101, 1.95, 21.74], [1.847, 2.273, 23.556], [4.65, 7.333, 15.731], [8.688, 7.172, 18.275], [1.145, 3.563, 14.844], [5.929, 4.809, 16.341], [8.851, 7.524, 23.557], [1.916, 5.9, 19.95], [5.349, 9.965, 23.501], [7.194, 9.859, 19.313], [0.101, 7.205, 21.74], [9.521, 5.546, 14.853], [6.187, 1.685, 15.945], [8.848, 9.966, 23.505], [3.316, 9.72, 19.443], [8.851, 0.837, 22.03], [3.6, 8.673, 23.128], [0.109, -0.208, 19.339], [1.85, 7.526, 23.559], [5.264, 0.336, 19.78], [9.997, 0.44, 14.217], [7.102, 9.923, 21.544], [3.599, 7.199, 21.743], [6.913, 7.933, 19.075], [7.622, 5.184, 18.11], [1.793, 6.261, 15.712], [5.236, 1.604, 17.934], [0.099, 1.957, 21.737], [5.048, 3.379, 15.188], [5.362, 5.578, 19.792], [7.101, 7.199, 21.741], [8.847, 4.715, 23.502], [2.028, 7.218, 17.628], [8.778, 0.611, 19.947], [3.858, 8.067, 18.512], [5.35, 2.273, 23.554], [3.596, 4.672, 21.548], [0.132, 4.899, 19.465], [3.72, 4.618, 14.39], [7.097, 4.673, 21.546], [3.599, 1.95, 21.741], [5.348, 4.714, 23.504], [3.598, 3.421, 23.132], [8.851, 2.274, 23.558], [1.847, 0.838, 22.026], [3.902, 2.774, 16.789], [5.35, 7.524, 23.555], [7.1, 3.421, 23.13], [1.85, 4.716, 23.511], [7.75, 7.007, 16.525], [1.987, 0.88, 15.61], [6.56, 6.246, 13.926], [5.856, -0.209, 15.709], [7.125, 2.221, 18.507], [5.511, 6.755, 17.53], [1.458, 8.768, 19.06], [7.121, 9.791, 14.569], [2.457, 6.777, 13.246], [3.478, 0.284, 17.678], [1.553, 2.594, 16.701], [6.846, 8.127, 13.645], [1.381, 1.133, 12.478], [9.133, 3.51, 19.462], [2.592, 2.719, 13.025], [9.128, 9.1, 18.511], [8.948, 2.278, 18.1], [2.053, 8.842, 16.466], [8.244, 1.515, 14.496], [0.103, 6.319, 17.952], [3.462, 6.392, 14.774], [7.337, 3.852, 14.29]]}, "run_times": ["melt and quench of 2 cells with the learned potential PET-MAD, 64 runs (166 atoms): 2,570 to 5,156 s each on 4 vCPUs (AMD EPYC, Intel Xeon).", "r²SCAN relaxation, 128 runs (166 atoms): 388 to 4,850 s each on 16 vCPUs (AMD EPYC, Intel Xeon).", "HSE06 single point, 4 runs (166 atoms): 879 to 1,239 s each on 16 vCPUs (AMD EPYC, Intel Xeon)."]}